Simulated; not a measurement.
{"formula": "MgSn4As5", "space_group": "P3m1", "property": "orbital make-up of the electronic states", "method": {"name": "r²SCAN+rVV10, with Löwdin's projections of the states", "program": "our DFT code", "known_error": "In our tests on 61 crystals, our DFT code and VASP agreed within 0.05 eV on a centre and 1 point on a share nine times in ten, but another choice of orbitals often changes a share by 10 to 60% of itself, and typically moves a centre by 0.1 eV, or by 0.3 for an early metal's d and 0.7 for a metal's p."}, "notes": ["Our DFT code projects the states on free atoms' orbitals, made orthogonal by Löwdin's method, and our own script averages over energy, so counts and shares are approximate.", "A shell's centre is the mean energy of the middle 80% of its filled states, over all its element's atoms, and its marks are the means around their 10% and 90% points. Its count includes its share of the bonds, so a formally empty shell has one too.", "Energies are from the Fermi level, and states are counted down to −17 eV. A shell may have gaps between its marks, so its centre is a mean and needn't be a level. Weight in a distant band can pull a mark far out, and the centre too.", "Densities of states are of both spins, and are converged to about 5%, except beside narrow peaks and in dips. Those at the Fermi level are averaged over about 0.1 eV, so beside a steep edge they take in its tail.", "The rest of the states lies in shells that aren't named, such as most elements' outer s, or in no orbital, as between the atoms. Most metals' empty p shells aren't projected on, so their neighbours' counts and shares take in part of that weight.", "These states are calculated without spin–orbit coupling, which would split Sn 5p."], "values": {"filled_shells": {"Sn 5s": {"electrons_per_atom": 1.5, "centre_eV": -7.41, "lower_mark_eV": -12.0, "upper_mark_eV": -2.9}, "Sn 5p": {"electrons_per_atom": 2.2, "centre_eV": null, "lower_mark_eV": null, "upper_mark_eV": -1.3}, "As 4s": {"electrons_per_atom": 1.7, "centre_eV": -10.88, "lower_mark_eV": -12.5, "upper_mark_eV": -5.7}, "As 4p": {"electrons_per_atom": 3.8, "centre_eV": -2.86, "lower_mark_eV": -6.4, "upper_mark_eV": -0.9}}, "states_at_the_fermi_level_per_eV_per_atom": 0.12, "mean_states_per_eV_per_atom_in_ranges_from_the_fermi_level": {"−1.5 to 0 eV": 0.39, "−0.3 to 0 eV": 0.14, "0 to 0.3 eV": 0.12, "0 to 1.5 eV": 0.27}, "shares_at_the_fermi_level_percent": {"As 4p": 67, "Sn 5p": 14, "Sn 5s": 10, "As 4s": 5, "the rest": 4}, "states_at_the_fermi_level_per_eV_per_atom_of_its_element": {"Sn 5s": 0.03, "Sn 5p": 0.041, "As 4s": 0.011, "As 4p": 0.15}}, "structure": {"cell": {"a": 4.141, "c": 41.287}, "sites": [["Mg", "1a", 0, 0, 0], ["Mg", "1a", 0, 0, 0.1714], ["Sn", "1a", 0, 0, 0.3619], ["Sn", "1a", 0, 0, 0.5778], ["Sn", "1a", 0, 0, 0.7961], ["Sn", "1b", "1/3", "2/3", 0.0949], ["Sn", "1b", "1/3", "2/3", 0.2663], ["Sn", "1b", "1/3", "2/3", 0.4828], ["Sn", "1b", "1/3", "2/3", 0.701], ["Sn", "1b", "1/3", "2/3", 0.9206], ["As", "1a", 0, 0, 0.0664], ["As", "1a", 0, 0, 0.2382], ["As", "1a", 0, 0, 0.4542], ["As", "1a", 0, 0, 0.6725], ["As", "1a", 0, 0, 0.8917], ["As", "1b", "1/3", "2/3", 0.156], ["As", "1b", "1/3", "2/3", 0.3301], ["As", "1b", "1/3", "2/3", 0.5463], ["As", "1b", "1/3", "2/3", 0.7645], ["As", "1b", "1/3", "2/3", 0.9826]], "relaxed_in": "r²SCAN+rVV10", "starting_structure": "a calculated one from the Alexandria database"}, "ground_state": {"method": "r²SCAN+rVV10", "program": "our DFT code", "energy_above_hull_meV_per_atom": 105, "magnetic_order": "none"}, "notes_on_the_results": {"notes": ["Part of Sn 5p lies far down, among the s bands, which pull its lower mark down to −11.2 eV, and can pull its centre too, which comes out at −3.93 eV, so neither is given as a value.", "Within 1.5 eV of the Fermi level the density of states, per eV and atom and averaged over about 0.1 eV, is highest (0.74) at −1.45 eV. Within 1.5 eV of the Fermi level it is lowest (0.11) at +0.05 eV."]}, "run_times": {"this_property": ["Our DFT code, r²SCAN+rVV10 single point with density of states (20 atoms, 300 k-points, 972-point k-mesh for the density of states): 2.8 min on 16 vCPUs (AMD EPYC)."]}}